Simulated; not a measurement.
{"material": "amorphous Be₀.₉Ti₀.₁O₁.₁ on Ge", "family": "amorphous insulators on silicon, germanium and other cubic channels", "design": {"channel": "Ge", "host": "Be", "guest": "Ti", "share": 0.1, "nitrogen": 0}, "what": "one cell of amorphous Be₀.₉Ti₀.₁O₁.₁", "formula": "Be61Ti7O75", "method": "Quenched from the melt with the learned potential PET-MAD, which also gave the vibrations, and relaxed with its cell in r²SCAN (our DFT code). The gap with vibrations is from one snapshot, so its difference from the gap at rest is noisy. A gap is at Γ. It passes over one filled level for every 20 anions, and up to as many empty ones that are spread over fewer than ten atoms. The optical permittivity is from r²SCAN in VASP.", "check_against_measurements": {"summary": "This method failed its check, against internal photoemission from one group on 12 channels and photoemission from seven groups on silicon. Between channels, a change in the insulator's conduction edge over the channel's valence edge was 0.68 eV off (root mean square), where 0.5 was allowed and predicting no change gives 0.70. A change of insulator was 0.69 eV off for electrons, against 0.64, and 0.87 for holes, against 0.92. Without silica, both were about twice as far off as predicting no change. Against internal photoemission, the conduction edges of insulators other than silica lay 0.5 eV too low on silicon, on average, and 0.5 eV too high on germanium. Barriers for holes were 0.7 eV too high on average, and Al₂O₃'s and HfO₂'s on silicon 0.9 to 2.3 eV too high. Nine of the alloy channels weren't compared, SiGe among them. The channel's gap, which the barrier for electrons subtracts, is unchecked, as are the density, the permittivity and the bonds.", "properties": {}}, "caveats": ["By our own rule, a cell is partly crystallised if its cations' strongest Bragg peak is over half a perfect crystal's. Glassy ones have 0.15 to 0.4 of it, and some lie between.", "The hybrid's gaps of these glasses can miss those of real films by about 2 eV either way. Silica's is 9.9 eV against a measured 8.9 (Afanas'ev and Stesmans, 2000)."], "quench_ps": 14.7, "partly_crystallised": false, "density_g_cm3": 2.54, "optical_permittivity_zz": 2.956, "gap_ev": {"r2scan": 4.01, "hse06": 5.347, "dielectric_dependent_pbe0": 7.048, "dielectric_dependent_pbe0_with_vibrations": 6.72}, "cations": {"Be": {"anions_around": 3.508, "median_bond_angstrom": 1.597}, "Ti": {"anions_around": 5.0, "median_bond_angstrom": 1.891}}, "largest_force_left_ev_angstrom": 0.04, "structure_from_learned_potential": {"lattice_angstrom": [[11.076, 0.0, 0.0], [0.0, 11.076, 0.0], [0.0, 0.0, 11.076]], "sites_fractional": [["Be", 0.4434, 0.9981, 0.3022], ["O", 0.4868, 0.866, 0.9636], ["O", 0.1163, 0.7932, 0.1026], ["O", 0.7222, 0.2542, 0.9806], ["O", 0.9061, 0.4599, 0.5697], ["Be", 0.8809, 0.0609, 0.1914], ["Ti", 0.8425, 0.2906, 0.0712], ["Be", 0.9011, 0.9677, 0.6763], ["Be", 0.8398, 0.5353, 0.4795], ["O", 0.1272, 0.2216, 0.7981], ["Be", 0.1434, 0.3755, 0.5501], ["O", 0.1919, 0.4394, 0.2225], ["O", 0.6523, 0.8571, 0.1357], ["Be", 0.0671, 0.9279, 0.0976], ["O", 0.3814, 0.9867, 0.1535], ["O", 0.7615, 0.5044, 0.3658], ["O", 0.775, 0.948, 0.9684], ["O", 0.9978, 0.8519, 0.3568], ["Be", 0.3792, 0.4513, 0.9008], ["Be", 0.7511, 0.2218, 0.488], ["O", 0.2719, 0.3578, 0.8854], ["Be", 0.482, 0.8804, 0.8275], ["Be", 0.285, 0.0955, 0.1018], ["Ti", 0.7958, 0.7727, 0.0549], ["Be", 0.8348, 0.3909, 0.3085], ["Ti", 0.2366, 0.9547, 0.502], ["O", 0.8102, 0.2532, 0.6256], ["O", 0.1205, 0.4371, 0.4311], ["Be", 0.6123, 0.5566, 0.3467], ["O", 0.0532, 0.2604, 0.5764], ["O", 0.9128, 0.1406, 0.0781], ["Be", 0.852, 0.72, 0.8118], ["Be", 0.2792, 0.3373, 0.2499], ["O", 0.513, 0.1227, 0.3163], ["Be", 0.164, 0.7376, 0.2179], ["O", 0.1949, 0.783, 0.5013], ["Be", 0.1881, 0.531, 0.3477], ["O", 0.6187, 0.2793, 0.4877], ["O", 0.7266, 0.0771, 0.201], ["Be", 0.5619, 0.7705, 0.0449], ["O", 0.0391, 0.9851, 0.725], ["O", 0.4219, 0.7667, 0.5076], ["O", 0.0529, 0.6425, 0.597], ["Ti", 0.1094, 0.1286, 0.6673], ["Be", 0.1793, 0.6859, 0.6061], ["Be", 0.7792, 0.6559, 0.3316], ["O", 0.3756, 0.8419, 0.7465], ["O", 0.3817, 0.3529, 0.3386], ["Be", 0.5964, 0.1399, 0.1912], ["O", 0.9634, 0.412, 0.2358], ["O", 0.9012, 0.4385, 0.0018], ["Be", 0.5482, 0.7921, 0.4468], ["Be", 0.4252, 0.7395, 0.6501], ["O", 0.6778, 0.6937, 0.9893], ["O", 0.2943, 0.2044, 0.2052], ["O", 0.6304, 0.4475, 0.654], ["O", 0.5555, 0.6865, 0.6943], ["O", 0.6398, 0.7005, 0.3551], ["Be", 0.3165, 0.7195, 0.4236], ["O", 0.8358, 0.7156, 0.2102], ["Be", 0.2673, 0.9376, 0.2354], ["O", 0.9248, 0.7219, 0.9389], ["Be", 0.5717, 0.97, 0.6234], ["O", 0.2778, 0.1447, 0.9716], ["Be", 0.5499, 0.5479, 0.7154], ["O", 0.8688, 0.6688, 0.4475], ["Be", 0.4914, 0.5629, 0.123], ["Be", 0.0873, 0.7307, 0.9794], ["Be", 0.5729, 0.1411, 0.4602], ["Be", 0.3158, 0.5133, 0.6972], ["O", 0.6367, 0.8646, 0.5495], ["O", 0.2345, 0.4106, 0.6492], ["O", 0.8763, 0.5957, 0.7601], ["Be", 0.7626, 0.1603, 0.721], ["O", 0.8664, 0.2855, 0.4145], ["O", 0.265, 0.0671, 0.6274], ["Ti", 0.9654, 0.5396, 0.8905], ["Be", 0.9692, 0.9709, 0.4349], ["Be", 0.9177, 0.3214, 0.5553], ["O", 0.2862, 0.792, 0.271], ["Be", 0.4064, 0.4793, 0.3936], ["Be", 0.6883, 0.9866, 0.0842], ["Be", 0.5891, 0.4103, 0.5234], ["O", 0.9103, 0.0694, 0.3341], ["Be", 0.4331, 0.2371, 0.274], ["O", 0.5083, 0.87, 0.3165], ["Be", 0.7343, 0.9392, 0.8197], ["O", 0.4971, 0.0705, 0.5644], ["Be", 0.6038, 0.186, 0.9749], ["Be", 0.4804, 0.3418, 0.0482], ["Be", 0.9064, 0.008, 0.0041], ["Be", 0.7526, 0.9284, 0.4875], ["Be", 0.4235, 0.7825, 0.2299], ["O", 0.0529, 0.4603, 0.7778], ["O", 0.4699, 0.6995, 0.1315], ["O", 0.4303, 0.4962, 0.7783], ["Be", 0.1676, 0.1445, 0.2474], ["O", 0.761, 0.8955, 0.343], ["Be", 0.8826, 0.8457, 0.2652], ["O", 0.709, 0.0839, 0.4574], ["O", 0.5752, 0.5049, 0.2172], ["O", 0.5916, 0.9365, 0.7599], ["O", 0.5281, 0.5055, 0.4494], ["O", 0.8102, 0.041, 0.753], ["O", 0.7768, 0.8147, 0.7547], ["Be", 0.1712, 0.3681, 0.7736], ["Be", 0.4711, 0.9721, 0.0472], ["Be", 0.0811, 0.9177, 0.848], ["O", 0.4363, 0.4698, 0.0296], ["Be", 0.623, 0.3789, 0.2059], ["Be", 0.6941, 0.3281, 0.6736], ["Ti", 0.0681, 0.4458, 0.1045], ["O", 0.1623, 0.0215, 0.1748], ["Be", 0.3956, 0.1172, 0.6454], ["Be", 0.5204, 0.2486, 0.7928], ["O", 0.0952, 0.0219, 0.4884], ["O", 0.0965, 0.5793, 0.9974], ["O", 0.3091, 0.0014, 0.3653], ["Be", 0.6461, 0.8298, 0.2781], ["O", 0.4028, 0.1992, 0.7507], ["Be", 0.1761, 0.2433, 0.9405], ["O", 0.1026, 0.6424, 0.3052], ["O", 0.5724, 0.0724, 0.0507], ["O", 0.1504, 0.7926, 0.8555], ["O", 0.0843, 0.2267, 0.316], ["O", 0.3111, 0.5812, 0.3939], ["O", 0.4925, 0.2642, 0.9328], ["O", 0.5325, 0.2774, 0.1633], ["O", 0.0946, 0.3072, 0.0377], ["Be", 0.0738, 0.3678, 0.32], ["O", 0.917, 0.9279, 0.1479], ["Be", 0.9603, 0.1932, 0.3647], ["O", 0.2843, 0.6534, 0.6894], ["Be", 0.9731, 0.5397, 0.6641], ["Ti", 0.0257, 0.7118, 0.4359], ["O", 0.0334, 0.9696, 0.9631], ["O", 0.7529, 0.3324, 0.2065], ["O", 0.8818, 0.9405, 0.5436], ["O", 0.6464, 0.226, 0.7569], ["Be", 0.2675, 0.7663, 0.7873], ["Be", 0.763, 0.0395, 0.3348], ["Be", 0.3527, 0.2254, 0.8818], ["Be", 0.6532, 0.7911, 0.6826]]}, "structure_after_r2scan": {"lattice_angstrom": [[11.237, 0.068, 0.02], [0.068, 10.978, 0.049], [0.02, 0.049, 11.049]], "sites_fractional": [["Be", 0.4427, 0.0004, 0.3045], ["O", 0.4865, 0.8677, 0.9637], ["O", 0.1245, 0.7941, 0.1061], ["O", 0.7183, 0.2589, 0.9766], ["O", 0.9087, 0.4596, 0.5698], ["Be", 0.8796, 0.0613, 0.1886], ["Ti", 0.8388, 0.2905, 0.0659], ["Be", 0.9043, 0.9697, 0.674], ["Be", 0.8396, 0.5349, 0.4809], ["O", 0.1284, 0.2224, 0.8031], ["Be", 0.1424, 0.3748, 0.553], ["O", 0.1918, 0.4413, 0.2253], ["O", 0.6496, 0.8579, 0.1364], ["Be", 0.069, 0.9285, 0.098], ["O", 0.3827, 0.988, 0.1542], ["O", 0.7614, 0.504, 0.3682], ["O", 0.7731, 0.9446, 0.9679], ["O", 0.9958, 0.8517, 0.3552], ["Be", 0.381, 0.4514, 0.8992], ["Be", 0.7514, 0.222, 0.4862], ["O", 0.2733, 0.3597, 0.8859], ["Be", 0.4811, 0.8818, 0.827], ["Be", 0.2876, 0.0971, 0.1021], ["Ti", 0.7877, 0.7667, 0.054], ["Be", 0.8367, 0.3923, 0.3079], ["Ti", 0.2308, 0.9578, 0.5003], ["O", 0.808, 0.252, 0.6259], ["O", 0.1217, 0.4374, 0.4338], ["Be", 0.612, 0.5583, 0.3459], ["O", 0.0513, 0.2606, 0.5799], ["O", 0.9099, 0.1405, 0.0734], ["Be", 0.8384, 0.7115, 0.8128], ["Be", 0.2816, 0.3404, 0.25], ["O", 0.5139, 0.1234, 0.3146], ["Be", 0.1685, 0.7398, 0.2247], ["O", 0.1946, 0.7849, 0.5033], ["Be", 0.1896, 0.5314, 0.3506], ["O", 0.6206, 0.2808, 0.4819], ["O", 0.7266, 0.0781, 0.1987], ["Be", 0.5591, 0.7713, 0.0478], ["O", 0.0399, 0.9835, 0.7251], ["O", 0.4216, 0.7668, 0.5071], ["O", 0.0512, 0.6453, 0.5994], ["Ti", 0.1093, 0.1308, 0.6722], ["Be", 0.1769, 0.6859, 0.6073], ["Be", 0.7786, 0.6562, 0.3327], ["O", 0.377, 0.8391, 0.7472], ["O", 0.3836, 0.3545, 0.3374], ["Be", 0.597, 0.1399, 0.1894], ["O", 0.9655, 0.4166, 0.2401], ["O", 0.909, 0.4362, 0.0014], ["Be", 0.5469, 0.7925, 0.4471], ["Be", 0.4262, 0.7399, 0.6484], ["O", 0.6685, 0.6869, 0.9949], ["O", 0.2955, 0.2069, 0.2049], ["O", 0.6313, 0.4467, 0.6516], ["O", 0.553, 0.6842, 0.6911], ["O", 0.6407, 0.7014, 0.3557], ["Be", 0.3158, 0.7209, 0.4265], ["O", 0.8348, 0.7136, 0.2102], ["Be", 0.2689, 0.9406, 0.2364], ["O", 0.9069, 0.7155, 0.9381], ["Be", 0.5704, 0.9718, 0.6217], ["O", 0.282, 0.1439, 0.9712], ["Be", 0.548, 0.545, 0.7121], ["O", 0.8686, 0.6688, 0.4474], ["Be", 0.4928, 0.565, 0.1221], ["Be", 0.1183, 0.7264, 0.9861], ["Be", 0.5739, 0.1426, 0.4579], ["Be", 0.3158, 0.5095, 0.6946], ["O", 0.6354, 0.8645, 0.5486], ["O", 0.2344, 0.4071, 0.6499], ["O", 0.8749, 0.5901, 0.7596], ["Be", 0.7606, 0.1565, 0.7202], ["O", 0.8676, 0.2847, 0.4151], ["O", 0.2629, 0.0696, 0.6246], ["Ti", 0.9678, 0.5445, 0.8917], ["Be", 0.9674, 0.9706, 0.4332], ["Be", 0.9165, 0.3201, 0.5558], ["O", 0.2877, 0.7945, 0.2755], ["Be", 0.4071, 0.4807, 0.3942], ["Be", 0.6876, 0.9862, 0.0823], ["Be", 0.5911, 0.4116, 0.5202], ["O", 0.9085, 0.0701, 0.3312], ["Be", 0.4351, 0.2394, 0.2721], ["O", 0.5084, 0.8718, 0.3183], ["Be", 0.7304, 0.9351, 0.8173], ["O", 0.4954, 0.0725, 0.561], ["Be", 0.6033, 0.1877, 0.9714], ["Be", 0.4837, 0.3445, 0.0464], ["Be", 0.9048, 0.9996, 0.0048], ["Be", 0.7526, 0.9265, 0.4878], ["Be", 0.4232, 0.7853, 0.2334], ["O", 0.0562, 0.464, 0.7788], ["O", 0.467, 0.7018, 0.1346], ["O", 0.4304, 0.4922, 0.7738], ["Be", 0.1683, 0.1477, 0.2457], ["O", 0.7613, 0.8952, 0.3422], ["Be", 0.8821, 0.8439, 0.2632], ["O", 0.7091, 0.0835, 0.4572], ["O", 0.5777, 0.507, 0.216], ["O", 0.5875, 0.941, 0.7592], ["O", 0.5272, 0.5079, 0.4483], ["O", 0.8097, 0.0357, 0.7516], ["O", 0.7644, 0.8069, 0.7552], ["Be", 0.1721, 0.3701, 0.7762], ["Be", 0.4718, 0.9745, 0.0472], ["Be", 0.081, 0.9139, 0.8489], ["O", 0.4376, 0.4731, 0.0278], ["Be", 0.6264, 0.3801, 0.2048], ["Be", 0.6933, 0.3265, 0.6747], ["Ti", 0.0688, 0.4447, 0.1076], ["O", 0.1641, 0.0233, 0.1746], ["Be", 0.3932, 0.1168, 0.6426], ["Be", 0.5187, 0.2472, 0.7892], ["O", 0.0904, 0.0241, 0.4861], ["O", 0.0987, 0.5811, 0.9997], ["O", 0.3085, 0.0044, 0.3659], ["Be", 0.6456, 0.8316, 0.2789], ["O", 0.4027, 0.197, 0.7496], ["Be", 0.1812, 0.2452, 0.9442], ["O", 0.1049, 0.6445, 0.3088], ["O", 0.5728, 0.0736, 0.0495], ["O", 0.157, 0.7902, 0.8597], ["O", 0.084, 0.2268, 0.3171], ["O", 0.3104, 0.5815, 0.3964], ["O", 0.4919, 0.2662, 0.9304], ["O", 0.5365, 0.2799, 0.1617], ["O", 0.102, 0.3045, 0.0453], ["Be", 0.0748, 0.3693, 0.3231], ["O", 0.9177, 0.9275, 0.1467], ["Be", 0.9609, 0.1925, 0.3632], ["O", 0.2813, 0.6506, 0.6893], ["Be", 0.9734, 0.5389, 0.6653], ["Ti", 0.0236, 0.7112, 0.438], ["O", 0.0323, 0.9666, 0.9628], ["O", 0.7562, 0.3356, 0.2045], ["O", 0.8814, 0.9384, 0.5431], ["O", 0.6442, 0.2218, 0.7558], ["Be", 0.271, 0.7629, 0.7857], ["Be", 0.7629, 0.0403, 0.3335], ["Be", 0.3544, 0.2253, 0.8808], ["Be", 0.6491, 0.7868, 0.6791]]}, "run_times": ["r²SCAN and HSE06 on the channel's crystal in our DFT code (8 atoms): 44 s on 16 vCPUs (Intel Xeon).", "melt, quench and vibrations of the glass with PET-MAD, 6 runs (143 atoms): 4,485 to 5,767 s each on 4 vCPUs (AMD EPYC).", "r²SCAN relaxation of the glass in our DFT code, 6 runs (143 atoms): 129 to 551 s each on 16 vCPUs (AMD EPYC, Intel Xeon).", "levels of the glass in our DFT code, once with HSE06 and twice with dielectric-dependent PBE0, 6 runs (143 atoms): 207 to 788 s each on 16 vCPUs (AMD EPYC, Intel Xeon).", "melt and quench of the insulator on the channel with PET-MAD, 10 runs (278 atoms): 787 to 2,711 s each on 16 vCPUs (AMD EPYC, Intel Xeon).", "r²SCAN relaxation of the stack in our DFT code, 10 runs (278 atoms): 157 to 443 s each on 16 vCPUs (AMD EPYC, Intel Xeon)."]}